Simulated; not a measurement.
{"formula": "NiPt", "space_group": "P4/nmm", "property": "Bader charges", "method": {"name": "r²SCAN, with Bader's analysis of the density", "program": "our DFT code", "known_error": "In our tests on over 100 crystals, our DFT code's and VASP's mean charges of an element differed by 0.01 e in the median, and by about 0.3 e at most, in perchlorates, where our DFT code's match a calculation with all the electrons."}, "notes": ["A Bader charge is not an oxidation state: in a salt it's usually smaller, and in an alloy it also counts how the atoms share the space.", "Our own script averages the atoms' charges, and gives any maximum of the density on a bond between two like atoms of a non-metal or metalloid to those atoms.", "Electrons between the atoms, as in an electride, count as an atom's unless the density has a maximum there.", "The values leave out spin–orbit coupling.", "The remaining notes are on the crystal's structure and ground state.", "r²SCAN can give a metal moments that are too large, or that the real one lacks, and can choose the wrong order."], "caution": "The crystal's structure or ground state is in some doubt; see the notes after the results.", "structure": {"origin_choice": 2, "cell": {"a": 2.715, "c": 7.082}, "sites": [["Ni", "2c", 0.25, 0.25, 0.1043], ["Pt", "2c", 0.25, 0.25, 0.6476]], "relaxed_in": "r²SCAN", "starting_structure": "a calculated one from the Alexandria database"}, "values": {"mean_charges_e": {"Ni": 0.24, "Pt": -0.24}, "mean_basin_volumes_Å3": {"Ni": 10.3, "Pt": 15.8}}, "ground_state": {"method": "r²SCAN", "program": "our DFT code", "energy_above_hull_meV_per_atom": 70, "magnetic_order": "ferromagnetic"}, "notes_on_the_results": {"notes": ["The remaining notes are on the crystal's structure and ground state.", "The crystal lies 70 meV per atom above another structure of this formula, one from the Materials Project in space group P4/mmm."]}, "run_times": {"this_property": ["Our DFT code, r²SCAN single point with Bader charges (4 atoms, 4,056 k-points, spin-polarised): 75 s on 4 vCPUs (AMD EPYC)."]}}